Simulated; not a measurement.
{"formula": "YBO2Se", "space_group": "Cmc2_1", "property": "lattice thermal conductivity", "of": {"temperature_K": 600}, "method": {"name": "the phonons' Boltzmann equation with three-phonon, four-phonon and isotope scattering, and wave-like tunnelling between branches, on forces from r²SCAN", "program": "The DFT code, phono3py 4.13 and FourPhonon 1.3, with our own scripts for the force constants", "known_error": "In our tests near 300 K, some in PBEsol, crystals that were too anharmonic for this method or had imaginary modes came out at 0.3 to 4 times the measured value."}, "notes": ["The crystal is taken as perfectly ordered, and any mixing of its elements on one kind of site, as in a solid solution, would usually lower the conductivity, and greatly if their masses differ widely.", "Wavevectors q are in the reciprocal axes of the conventional cell.", "The remaining notes are on the crystal's structure and ground state.", "The gap in r²SCAN is typically 20 to 30% too narrow, by our tests."], "caution": "Some of these results are doubtful; see the notes after them.", "structure": {"cell": {"a": 5.635, "b": 16.49, "c": 4.18}, "sites": [["Y", "4a", 0, 0.1805, 0], ["B", "4a", 0, 0.0403, 0.4118], ["O", "4a", 0, 0.0315, 0.0808], ["O", "4a", 0, 0.116, 0.5155], ["Se", "4a", 0, 0.31, 0.5076]], "relaxed_in": "r²SCAN", "starting_structure": "a calculated one from the Open Quantum Materials Database"}, "values": {"conductivity_W_per_m_K": null}, "ground_state": {"method": "r²SCAN", "program": "dft", "energy_above_hull_meV_per_atom": 0, "magnetic_order": "none"}, "notes_on_the_results": {"notes": ["The conductivity isn't settled, since the calculation gives its phonons a mean width of 15.5% of their frequencies, counting none as over 100%, which is too wide for the method, whose limit is 8%. That width may be the method's error, since the crystal has stiff bonds, with phonons up to 1586 cm⁻¹, and where such bonds swing, as in a molecular ion, this method can overstate four-phonon scattering. Without four-phonon scattering, whose calculated rates are unsure once they are so high, the mean width would be 2.7%. The fitted force constants give no imaginary phonon.", "The solution itself came to 1.90 W/(m K), as a mean over directions. That and the figures below may be far off, and count as no values. In our tests, crystals that were too anharmonic mostly came out at 0.4 to 0.9 times their measured conductivities, but CuI at 4 times. The force constants were fitted to the forces in 142 randomly displaced supercells, with Born charges found by perturbation theory with r²SCAN.", "By direction, the solution came to 1.29 W/(m K) along a, 0.92 along b and 3.49 along c.", "The heat capacity is 1.84 MJ/(m³ K). In displacements as large as classical thermal motion's, the cubic forces are 19% of the harmonic ones. The strongest bonds set that figure, which says little of a loosely held atom. Over all the modes, most of which carry little heat, the phonons' widths are on average 15.5% of their frequencies, and would be 2.7% without four-phonon scattering. Four-phonon collisions make 38% of the scattering of those that carry the heat.", "Half of the heat is carried by phonons below 124 cm⁻¹, and nine tenths below 773, in a spectrum that reaches 1586 and whose widest gap runs from 1330 to 1456. Half is carried by free paths of over 3.9 nm, in modes that hold 2.7% of the heat capacity. Half is carried by phonons that are faster than 3.8 km/s, and half by those that live longer than 0.75 ps. These medians follow whichever modes still carry the heat, so more scattering can raise them. Those figures are of the mean over directions. In the worst one, half of the heat is carried by modes that hold 0.17% of the heat capacity, and the carriers' velocities have a median component that way of 2.5 km/s, and their lifetimes a median of 6.2 ps. In the best, those are 3.6%, 4.7 km/s and 0.54 ps.", "By frequency, in steps of 100 cm⁻¹ from zero, the shares of the heat are 46, 7, 6, 2, 14, 3, 10, 3, 3 and 3%, with 2% above 1000. By branch, counted from the lowest at each wavevector, the first 6 carry 11, 23, 10, 1, 2 and 1%, and the other 24 together 52%.", "These are the 8 modes with the largest shares of the heat on this mesh of 990 wavevectors, each with its number of equivalent wavevectors, its frequency, speed and lifetime, and their joint share: branch 2 at q = (1/11, 0, 0), ×2, 12 cm⁻¹, 2.2 km/s, 350 ps, 8.0%; branch 3 at q = (0, 1/3, 0), ×2, 30 cm⁻¹, 4.3 km/s, 12 ps, 1.4%; branch 2 at q = (1/11, 1/3, 1/15), ×8, 33 cm⁻¹, 4.4 km/s, 3.9 ps, 1.2%; branch 3 at q = (0, 1/3, 1/15), ×4, 48 cm⁻¹, 5.5 km/s, 3.9 ps, 1.1%; branch 2 at q = (2/11, 0, 0), ×2, 24 cm⁻¹, 2.1 km/s, 73 ps, 1.1%; branch 3 at q = (1/11, 0, 1/15), ×4, 41 cm⁻¹, 5.4 km/s, 4.0 ps, 1.0%; branch 2 at q = (1/11, 1/3, 0), ×4, 27 cm⁻¹, 3.1 km/s, 10 ps, 1.0%; branch 1 at q = (1/11, 0, 1/15), ×4, 21 cm⁻¹, 3.6 km/s, 8.7 ps, 0.9%. The modes nearest Γ also stand for the longer waves that the mesh misses, so their shares, and those of the lowest frequencies, depend on the mesh. The four-phonon rates are sampled at random, so the lifetime and share of a mode that is scattered mostly that way can be far off.", "It would be 123% higher without four-phonon scattering, 1% higher with one isotope of each element, and 2% lower by relaxation times, which treat every collision as resisting the flow. The rise without four-phonon scattering is more than those collisions' share suggests, partly since it rests on modes with little other scattering, which are sampled coarsely. Tunnelling between modes gives 17% of it, or 0.31 W/(m K), which is left out of the shares of the heat above. Our own correction for the longest sound waves, which phono3py's mesh samples poorly, gives 7% of the conductivity. In grains of 100 nm, whose walls scatter every phonon, it is 1.67 W/(m K), or 88% as much. Tunnelling isn't calculated again for the mean values without four-phonon scattering, with one isotope of each element and in grains, but is held at 0.31 W/(m K).", "At 600 K its phonons are strongly damped. Heat then also shifts their frequencies, which is left out, and can change the value by a third or more. The widths and the four-phonon share may be too high, and the conductivity too low, since the crystal has stiff bonds, with phonons up to 1586 cm⁻¹, and where such bonds swing, as in a molecular ion, this method can overstate four-phonon scattering.", "In its harmonic spectrum, by frozen waves, a mode at Γ or on the zone's boundary is too soft, beside the calculation's noise, to be sure of its frequency or that it's real."]}, "run_times": {"this_property": ["Drawing of randomly displaced supercells: 2 s on 4 vCPUs (Intel Xeon).", "r²SCAN single point, 134 runs: from 8 s (30 atoms, 6 k-points) to 25 s (40 atoms, 2×2×2 k-mesh) on 4 vCPUs (AMD EPYC), summing to 35 min.", "r²SCAN single point, 12 runs (50 atoms): from 7 s to 12 s (both of those: 6 k-points) on 16 vCPUs (AMD EPYC), summing to 1.8 min.", "r²SCAN DFPT permittivity and Born charges with their ground state (10 atoms, 48 k-points, further k-points of its own for the field's response): 17 s on 16 vCPUs (AMD EPYC).", "phono3py and FourPhonon, phonon Boltzmann transport with three-phonon scattering and randomly sampled four-phonon processes, after a fit of force constants to given forces (10 atoms, 990 three-phonon q-points): 4.5 min on 16 vCPUs (Intel Xeon).", "Together these used 4.1 vCPU-hours."]}}